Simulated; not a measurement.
{"formula": "NaFe(SO4)2", "space_group": "C2/m", "property": "band gap and magnetic moments under pressure", "method": {"name": "r²SCAN+U (U = 2.5 eV on Fe), from cells of slightly less and more volume with the shape and atoms relaxed, at 0 K", "program": "dft", "known_error": "In our tests of r²SCAN on nine mostly stiff crystals without moments, the gap's dE/d ln V was on average 1.0 eV from the measured one and its dE/dP 7 meV per GPa, though a soft crystal's error per GPa can be many times that, and those tests say nothing of a magnet's slopes."}, "notes": ["The remaining notes are on the crystal's structure and ground state.", "In our tests on oxides, the gap in r²SCAN with a U missed measured ones by 0.5 eV on average, and was about as often too wide as too narrow.", "r²SCAN+U can choose the wrong magnetic order, or give one to a crystal that really has none."], "caution": "Some of these results are doubtful; see the notes after them.", "values": {"gap_slope_with_pressure_meV_per_GPa": 12.1, "gap_slope_with_log_volume_eV": -0.41, "least_direct_gap_slope_with_log_volume_eV": -0.45, "log_moment_slope_with_log_volume": 0.0, "hydrostatic_bulk_modulus_GPa": 33.8}, "structure": {"cell": {"a": 8.019, "b": 5.2, "c": 7.09, "beta": 91.52}, "sites": [["Na", "2a", 0, 0, 0], ["Fe", "2c", 0, 0, 0.5], ["S", "4i", 0.3601, 0, 0.723], ["O", "4i", 0.2406, 0, 0.5599], ["O", "4i", 0.2824, 0, 0.9036], ["O", "8j", 0.0313, 0.2672, 0.2947]], "relaxed_in": "r²SCAN+U (U = 2.5 eV on Fe)", "starting_structure": "a calculated one from the Materials Project"}, "ground_state": {"method": "r²SCAN+U", "program": "dft", "energy_above_hull_meV_per_atom": 0, "band_gap_eV": 2.41, "magnetic_order": "antiferromagnetic"}, "notes_on_the_results": {"notes": ["With 2% less and more volume (steps of 0.02 in ln V), and the shape and atoms relaxed, in the same magnetic order, the pressure changes by +0.74 and −0.61 GPa, which is a bulk modulus of 33.8 GPa. Each 1% of volume changes a by 0.30%, b by 0.04% and c by 0.65%, and the angles too.", "The r²SCAN+U gap changes by +10 meV when squeezed and by −7 meV when stretched, so dE/d ln V is −0.41 eV and dE/dP is 12.1 meV per GPa.", "The least direct gap changes by +10 meV when squeezed and by −8 meV when stretched, so its dE/d ln V is −0.45 eV and its dE/dP is 13.3 meV per GPa.", "The integral of the spin density's size, which is 0.41 μB per atom, changes by −0.01% when squeezed and by +0.01% when stretched, so d ln m/d ln V is 0.00.", "A slope of under 1 eV in the volume is within the method's error, so even its sign is unsure."]}, "run_times": {"this_property": ["r²SCAN+U relaxation in a fixed cell, 9 runs (24 atoms, 144 k-points, spin-polarised): from 35 s (4 steps) to 70 s (6 steps) on 16 vCPUs, summing to 7.1 min.", "r²SCAN+U single point with band energies, 3 runs (24 atoms, 144 k-points, spin-polarised): from 23 s (bands at 36 k-points) to 28 s (bands at 82 k-points) on 16 vCPUs (AMD EPYC), summing to 75 s.", "Together these used 2.2 vCPU-hours."]}}